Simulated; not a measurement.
{"formula": "K4Fe4(PO4)5", "space_group": "Cc", "property": "refractive index and optical absorption", "method": {"name": "r²SCAN+U by independent particles, moved to HSE06's gap, without excitons, local fields, phonons or spin–orbit coupling", "program": "dft", "known_error": "We have no test on magnets, and in our tests on 54 other crystals with direct gaps over 1.2 eV, it missed the refractive index measured below the gap by 3% on average."}, "notes": ["In a magnet one shift for all transitions is crude, and those within an ion's own shell, which colour many such crystals, are missing.", "The onsets share the error of HSE06's gap. In our tests on 44 magnetic insulators of 3d metals, HSE06 missed the measured gap, mostly an edge of absorption, by 0.7 eV on average, and was usually too wide.", "Coordinates of k are in the reciprocal axes of the conventional cell.", "The remaining notes are on the crystal's structure and ground state.", "In our tests on oxides, the gap in r²SCAN with a U missed measured ones by 0.5 eV on average, and was about as often too wide as too narrow.", "r²SCAN+U can choose the wrong magnetic order, or give one to a crystal that really has none.", "With a U, an order of the d orbitals can distort a crystal far more than it really does."], "values": {"refractive_index_at_long_wavelengths": 1.74, "electronic_permittivity": 3.03, "refractive_index_at_589_nm": 1.77, "refractive_index_at_589_nm_by_polarisation": {"at 12° from a": 1.75, "along b": 1.77, "at 12° from c": 1.81}, "birefringence_at_long_wavelengths": 0.025, "birefringence_at_589_nm": 0.057, "abbe_number": null, "onset_of_direct_absorption_at_1_per_μm_eV": 1.25, "onset_above_band_gap_eV": 0.06, "onset_of_direct_absorption_at_10_per_μm_eV": 3.5, "direct_absorption_at_589_nm_per_μm": 0, "efficiency_of_an_ideal_solar_cell_0.5_μm_thick_by_direct_absorption_percent": 10.6}, "structure": {"cell": {"a": 13.766, "b": 13.724, "c": 9.572, "beta": 90.54}, "sites": [["K", "4a", 0, 0.049, 0], ["K", "4a", 0.0658, 0.3822, 0.0954], ["K", "4a", 0.1625, 0.3766, 0.5899], ["K", "4a", 0.2315, 0.0507, 0.5196], ["Fe", "4a", 0.2343, 0.19, 0.8448], ["Fe", "4a", 0.3029, 0.383, 0.2585], ["Fe", "4a", 0.4243, 0.1178, 0.2656], ["Fe", "4a", 0.4926, 0.3093, 0.8406], ["P", "4a", 0.0243, 0.1633, 0.6839], ["P", "4a", 0.1978, 0.1663, 0.1898], ["P", "4a", 0.2742, 0.4138, 0.9159], ["P", "4a", 0.366, 0.2514, 0.5488], ["P", "4a", 0.4462, 0.0818, 0.9205], ["O", "4a", 0, 0.2696, 0.7221], ["O", "4a", 0.0067, 0.3277, 0.3787], ["O", "4a", 0.0466, 0.1556, 0.5276], ["O", "4a", 0.1101, 0.1245, 0.7669], ["O", "4a", 0.1117, 0.1301, 0.2787], ["O", "4a", 0.1729, 0.1497, 0.0377], ["O", "4a", 0.2055, 0.3312, 0.8752], ["O", "4a", 0.2174, 0.2745, 0.2243], ["O", "4a", 0.2404, 0.4946, 0.3343], ["O", "4a", 0.2641, 0.4385, 0.0715], ["O", "4a", 0.2786, 0.2227, 0.6354], ["O", "4a", 0.2876, 0.1047, 0.2325], ["O", "4a", 0.3393, 0.3375, 0.4515], ["O", "4a", 0.3401, 0.093, 0.8791], ["O", "4a", 0.3805, 0.3901, 0.8793], ["O", "4a", 0.3996, 0.1631, 0.4611], ["O", "4a", 0.4358, 0.4028, 0.2154], ["O", "4a", 0.4526, 0.2838, 0.6427], ["O", "4a", 0.4603, 0.0622, 0.0774], ["O", "4a", 0.4917, 0.0058, 0.3422]], "relaxed_in": "r²SCAN+U (U = 2.5 eV on Fe)", "starting_structure": "a calculated one from the Materials Project"}, "ground_state": {"method": "r²SCAN+U", "program": "dft", "energy_above_hull_meV_per_atom": 0, "magnetic_order": "antiferromagnetic"}, "notes_on_the_results": {"notes": ["Every transition is moved up by 0.53 eV, which makes the least direct gap 1.20 eV, as in HSE06. That is also its band gap.", "The transition across r²SCAN+U's least direct gap, at the zone-boundary point k = (1, 0, 0), is forbidden or nearly so: its Kane energy 2|p|²/m is under 0.01 eV. No transition at that point up to 3.0 eV higher has a mean Kane energy of 1 eV.", "The polarisations' onsets lie close together: their spread, from where one reaches 1 per μm to where all do, is 0.04 eV.", "Up to 8 eV, the mean ε₂, smoothed by 0.1 eV, has peaks of 0.38 at 1.3 eV, 0.26 at 2.7 eV, 1.3 at 3.7 eV and 1.7 at 4.5 eV.", "The mean index rises by 0.1264 from 656 to 486 nm, for an Abbe number of 6.1, which doesn't count, since the crystal absorbs at or near those wavelengths.", "Sunlight (AM1.5G) offers 40.2 mA/cm² above the band gap of 1.20 eV, of which a film 500 nm thick on a mirror, with no reflection at its front, absorbs 13.2. With only the radiative loss of a perfect absorber with that gap, a film's efficiency would be 10.6%.", "The remaining notes are on the crystal's structure and ground state.", "The crystal's relaxation began in space group P-42_1c with 66 atoms in the primitive cell, and didn't keep that symmetry."]}, "run_times": {"this_property": ["HSE06 single point with band energies (66 atoms, 8 k-points, bands at 4 k-points, spin-polarised): 4.3 min on 32 vCPUs (Intel Xeon).", "r²SCAN+U single point with independent-particle optics (66 atoms, 48 k-points, 479 bands, k·p interpolation between the k-points, spin-polarised): 9.6 min on 16 vCPUs (Intel Xeon).", "r²SCAN+U single point with independent-particle optics (66 atoms, 48 k-points, 1 k-point for the optics, 123 empty bands, spin-polarised): 38 min on 16 vCPUs (Intel Xeon).", "Together these used 15 vCPU-hours."]}}